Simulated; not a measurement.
{"formula": "Zr2TiPd4As4", "space_group": "Pm", "property": "plasma frequency and Fermi velocity", "method": {"name": "r²SCAN", "program": "The DFT code and BoltzTraP2 26.3.1", "known_error": "In our tests on 28 metals, its plasma frequencies missed the measured ones by 13% in the median and were mostly too high, most of all in the magnets Fe and FeSn, at 1.7 and 2.6 times the measured."}, "notes": ["BoltzTraP2 interpolated the bands from 2126 irreducible k-points. The sums over the Fermi surface are at 300 K, without spin–orbit coupling. The plasma frequency is Drude's, unscreened. All electrons are taken to have one mean free path λ, which isn't calculated. Correlations that make electrons heavier are left out."], "caution": "Some of these results are doubtful; see the notes after them.", "structure": {"cell": {"a": 6.513, "b": 3.885, "c": 7.672, "beta": 90.69}, "sites": [["Zr", "1a", 0, 0, 0], ["Zr", "1b", 0.0837, 0.5, 0.3805], ["Ti", "1a", 0.5043, 0, 0.8716], ["Pd", "1a", 0.3985, 0, 0.2584], ["Pd", "1a", 0.9065, 0, 0.6294], ["Pd", "1b", 0.1805, 0.5, 0.7498], ["Pd", "1b", 0.6886, 0.5, 0.1276], ["As", "1a", 0.3263, 0, 0.5758], ["As", "1a", 0.794, 0, 0.3164], ["As", "1b", 0.296, 0.5, 0.0606], ["As", "1b", 0.7615, 0.5, 0.8051]], "relaxed_in": "r²SCAN", "starting_structure": "a calculated one from the Open Quantum Materials Database"}, "values": {"plasma_frequency_eV": 0.83, "rms_fermi_velocity_1e5_m_per_s": 2.11, "resistivity_times_mean_free_path_1e-16_ohm_m2": 162, "lowest_plasma_frequency_eV": 0.6, "highest_plasma_frequency_eV": 0.96, "resistivity_times_mean_free_path_along_best_axis_1e-16_ohm_m2": 107, "resistivity_times_mean_free_path_along_worst_axis_1e-16_ohm_m2": 299}, "ground_state": {"method": "r²SCAN", "program": "dft", "energy_above_hull_meV_per_atom": 0, "magnetic_order": "none"}, "notes_on_the_results": {"notes": ["The plasma frequency is 0.96 eV along b, 0.88 at 11° from [101] and 0.60 at 2° from [10−1], with a root mean square of 0.83. On their own k-mesh, these sums have 0.10 states per eV and atom at the Fermi level.", "The resistivity times λ is 107 × 10⁻¹⁶ Ω m² along b, 171 at 17° from [101] and 299 at 8° from [10−1], with a harmonic mean of 162.", "In this method it has few carriers, whose number rests on a slight overlap of the bands, so these figures are only rough."]}, "run_times": {"this_property": ["r²SCAN single point with band energies, 8 runs (11 atoms, 240 k-points): from 18 s (bands at 105 k-points) to 79 s (bands at 1,063 k-points) on 16 vCPUs (AMD EPYC), summing to 6.0 min.", "BoltzTraP2, band interpolation and Boltzmann transport, 4 runs (11 atoms, 4 bands): from 2 s (105 irreducible k-points) to 21 s (2,126 irreducible k-points) on 4 vCPUs (AMD EPYC), summing to 29 s.", "Together these used 97 vCPU-minutes."]}}